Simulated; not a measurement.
{"formula": "GdY2Mg3Pd2Ag", "space_group": "Amm2", "property": "plasma frequency and Fermi velocity", "method": {"name": "r²SCAN", "program": "The DFT code and BoltzTraP2 26.3.1", "known_error": "In our tests on 28 metals, its plasma frequencies missed the measured ones by 13% in the median and were mostly too high, most of all in the magnets Fe and FeSn, at 1.7 and 2.6 times the measured."}, "notes": ["BoltzTraP2 interpolated the bands from 8222 irreducible k-points. The sums over the Fermi surface are at 300 K, without spin–orbit coupling. The plasma frequency is Drude's, unscreened. All electrons are taken to have one mean free path λ, which isn't calculated. Correlations that make electrons heavier are left out.", "These are the figures of the magnetic order that is given, and can change much with that order.", "The remaining notes are on the crystal's structure and ground state.", "r²SCAN can choose the wrong magnetic order in a metal."], "structure": {"cell": {"a": 4.049, "b": 13.093, "c": 7.572}, "sites": [["Gd", "2a", 0, 0, 0], ["Y", "4d", 0, 0.2088, 0.3703], ["Mg", "2b", 0.5, 0, 0.3325], ["Mg", "4e", 0.5, 0.1249, 0.7041], ["Pd", "4e", 0.5, 0.1674, 0.0803], ["Ag", "2a", 0, 0, 0.5796]], "relaxed_in": "r²SCAN", "starting_structure": "a calculated one from the Open Quantum Materials Database"}, "values": {"plasma_frequency_eV": 2.62, "rms_fermi_velocity_1e5_m_per_s": 2.89, "resistivity_times_mean_free_path_1e-16_ohm_m2": 22.5, "lowest_plasma_frequency_eV": 2.12, "highest_plasma_frequency_eV": 3.31, "resistivity_times_mean_free_path_along_best_axis_1e-16_ohm_m2": 14.8, "resistivity_times_mean_free_path_along_worst_axis_1e-16_ohm_m2": 33.5}, "ground_state": {"method": "r²SCAN", "program": "dft", "energy_above_hull_meV_per_atom": 3, "magnetic_order": "antiferromagnetic"}, "notes_on_the_results": {"notes": ["The plasma frequency is 3.31 eV along a, 2.28 along b and 2.12 along c, with a root mean square of 2.62. On their own k-mesh, these sums have 0.70 states per eV and atom at the Fermi level.", "The resistivity times λ is 14.8 × 10⁻¹⁶ Ω m² along a, 27.9 along b and 33.5 along c, with a harmonic mean of 22.5."]}, "run_times": {"this_property": ["r²SCAN single point with band energies, 40 runs (18 atoms, 240 k-points, spin-polarised): from 2.6 min (bands at 55 k-points) to 23 min (bands at 392 k-points) on 16 vCPUs, summing to 4.5 h.", "BoltzTraP2, band interpolation and Boltzmann transport, 5 runs (18 atoms, 18 bands): from 3 s (55 irreducible k-points) to 39 s (2,857 irreducible k-points) on 4 vCPUs (Intel Xeon), summing to 58 s.", "BoltzTraP2, band interpolation and Boltzmann transport (18 atoms, 18 bands, 8,222 irreducible k-points): 3.0 min on 32 vCPUs (Intel Xeon).", "Together these used 74 vCPU-hours."]}}